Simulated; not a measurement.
{"formula": "CoNi5", "space_group": "P-6m2", "property": "magnetic ground state among collinear orders", "method": {"name": "r²SCAN", "program": "dft", "known_error": "On metals of V to Ni other than oxides and halides in our tests, it told rightly whether a magnet has a net moment or is an antiferromagnet in 82 of 96, made strong magnets' net moments 14% too large on average, and gave moments to 13 of 22 that have no magnetic order. Its competing phases and elements may have used any of our builds. Put on one zero, their energies agreed within 0.13 meV per atom in nine of ten, but about one magnetic run in fifty ended in another state."}, "notes": ["The moments are spins alone, and a site's is that within a sphere whose radius is about 0.4 of its atom's shortest bond.", "A label such as Ni1 counts that element's sites, in the structure's order.", "Moments that are too large can reverse the polarisation's sign, as they do in iron.", "r²SCAN puts the magnetic metals Cr, Fe and Co too low in energy beside many of their compounds, so one that has been made can seem unstable, most of all where that element is among its competing phases.", "In our tests r²SCAN made most magnetic metals' net moments too large, a few by over half. A weak moment can be several times too large, and even a large one may not be real."], "caution": "Some of these results are doubtful; see the notes after them.", "values": {"magnetic_order": "ferromagnetic", "kind_of_order_is_decided_in_this_method": true, "net_moment_μB_per_formula_unit": 5.55, "magnetisation_T": 1.02, "site_moments_μB": {"Co": 2.02, "Ni1": 0.79, "Ni2": 0.78, "Ni3": 0.81}, "spin_polarisation_at_fermi_level_percent": -77, "list_of_orders": [{"order": "parallel spins", "energy_meV_per_magnetic_atom": 0}, {"order": "spins opposed in none of the Co–Co pairs at 2.45 Å, none of the Ni1–Ni2 pairs at 2.48 Å and half of the Ni2–Ni3 pairs at 2.48 Å", "energy_meV_per_magnetic_atom": 16.9}, {"order": "spins opposed in none of the Co–Co pairs at 2.45 Å, none of the Ni1–Ni2 pairs at 2.48 Å and all of the Ni2–Ni3 pairs at 2.48 Å", "energy_meV_per_magnetic_atom": 33}]}, "structure": {"cell": {"a": 2.456, "c": 12.135}, "sites": [["Co", "1a", 0, 0, 0], ["Ni", "1d", "1/3", "2/3", 0.5], ["Ni", "2g", 0, 0, 0.3328], ["Ni", "2h", "1/3", "2/3", 0.1653]], "relaxed_in": "r²SCAN", "starting_structure": "a calculated one from the Alexandria database"}, "ground_state": {"method": "r²SCAN", "program": "dft", "energy_above_hull_meV_per_atom": 34}, "notes_on_the_results": {"notes": ["By their coarse meshes of k-points, the list's energies can be several meV off.", "The polarisation is averaged over about 0.1 eV, and is negative since it favours the minority spin.", "Another structure of this formula, one from Alexandria in space group P4/mmm, lies 28 meV per atom below the crystal.", "This is the lowest state found from 17 collinear starts. The list's distances and energies, per Co or Ni atom, are from rougher runs with fewer k-points, on the structure relaxed from parallel spins. With the two compared states relaxed and with the full k-points, the best other state lies 15.6 meV per Co or Ni atom higher. The list leaves out further states, from +126 up."]}}